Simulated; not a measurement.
{"formula": "Mn3Ni12Ge", "space_group": "P4/mmm", "property": "orbital make-up of the electronic states", "method": {"name": "r²SCAN, with Löwdin's projections of the states", "program": "our DFT code", "known_error": "In our tests on 61 crystals, our DFT code and VASP agreed within 0.05 eV on a centre and 1 point on a share nine times in ten, but another choice of orbitals often changes a share by 10 to 60% of itself, and typically moves a centre by 0.1 eV, or by 0.3 for an early metal's d and 0.7 for a metal's p."}, "notes": ["Our DFT code projects the states on free atoms' orbitals, made orthogonal by Löwdin's method, and our own script averages over energy, so counts and shares are approximate.", "A shell's centre is the mean energy of the middle 80% of its filled states, over all its element's atoms, and its marks are the means around their 10% and 90% points. Its count includes its share of the bonds, so a formally empty shell has one too.", "Energies are from the Fermi level, and states are counted down to −12 eV, or −17 for Ge 4s and Ge 4p. A shell may have gaps between its marks, so its centre is a mean and needn't be a level. Weight in a distant band can pull a mark far out, and the centre too.", "Densities of states are of both spins, and are converged to about 5%, except beside narrow peaks and in dips. Those at the Fermi level are averaged over about 0.1 eV, so beside a steep edge they take in its tail.", "The rest of the states lies in shells that aren't named, such as most elements' outer s, or in no orbital, as between the atoms. Most metals' empty p shells aren't projected on, so their neighbours' counts and shares take in part of that weight.", "The remaining notes are on the crystal's structure and ground state.", "r²SCAN can give a metal moments that are too large, or that the real one lacks, and can choose the wrong order."], "values": {"filled_shells": {"Mn 3d": {"electrons_per_atom": 5.7, "centre_eV": -2.59, "lower_mark_eV": -4.6, "upper_mark_eV": -0.8}, "Ni 3d": {"electrons_per_atom": 8.8, "centre_eV": -2.16, "lower_mark_eV": -4.1, "upper_mark_eV": -0.8}, "Ge 4s": {"electrons_per_atom": 1.5, "centre_eV": -9.9, "lower_mark_eV": -11.8, "upper_mark_eV": -3.5}, "Ge 4p": {"electrons_per_atom": 3.2, "centre_eV": -4.97, "lower_mark_eV": -7.3, "upper_mark_eV": -1.8}}, "states_at_the_fermi_level_per_eV_per_atom": 0.53, "mean_states_per_eV_per_atom_in_ranges_from_the_fermi_level": {"−1.5 to 0 eV": 1.83, "−0.3 to 0 eV": 0.47, "0 to 0.3 eV": 0.56, "0 to 1.5 eV": 0.44}, "shares_at_the_fermi_level_percent": {"Ni 3d": 75, "Mn 3d": 7, "Ge 4p": 3, "Ge 4s": 1, "the rest": 15}, "states_at_the_fermi_level_per_eV_per_atom_of_its_element": {"Mn 3d": 0.2, "Ni 3d": 0.53, "Ge 4s": 0.045, "Ge 4p": 0.25}}, "structure": {"cell": {"a": 3.554, "c": 14.133}, "sites": [["Mn", "1a", 0, 0, 0], ["Mn", "2g", 0, 0, 0.2499], ["Ni", "1c", 0.5, 0.5, 0], ["Ni", "1d", 0.5, 0.5, 0.5], ["Ni", "2h", 0.5, 0.5, 0.2517], ["Ni", "4i", 0, 0.5, 0.1254], ["Ni", "4i", 0, 0.5, 0.3764], ["Ge", "1b", 0, 0, 0.5]], "relaxed_in": "r²SCAN", "starting_structure": "a calculated one from the Alexandria database"}, "ground_state": {"method": "r²SCAN", "program": "our DFT code", "energy_above_hull_meV_per_atom": 4, "magnetic_order": "ferromagnetic"}, "notes_on_the_results": {"notes": ["Within 1.5 eV of the Fermi level the density of states, per eV and atom and averaged over about 0.1 eV, is highest (2.85) at −0.90 eV. Within 1.5 eV of the Fermi level it is lowest (0.27) at +0.85 eV."]}, "run_times": {"this_property": ["Our DFT code, r²SCAN single point with density of states (16 atoms, 300 k-points, 1,805-point k-mesh for the density of states, spin-polarised): 93 s on 16 vCPUs (Intel Xeon)."]}}